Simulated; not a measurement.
{"material": "amorphous SiO₂/largely crystalline HfO₂ with an oxide layer of 75% In and 25% Ge", "family": "dipole layers between amorphous silica and largely crystalline hafnia", "design": {"dopant": "Ge", "codopant": "In", "share": 75}, "added_cations_1e14_per_cm2": {"Ge": 1.81, "In": 5.44}, "method": "Learned potentials made this structure. NEP89 quenched the two films, and PET-MAD relaxed them, and then, with every mass set to 25 u, melted the middle of the stack at 5000 K, held it at 3200 K for 4.5 ps, cooled it to 1400 K in 9 ps and then to 100 K, and relaxed it. r²SCAN at 500 eV (PAW, Γ point, dipole correction) then relaxed it for up to 12 steps, towards 0.12 eV/Å. Atoms tagged 0 stayed where the potentials put them, and those tagged 2 moved as one body. The undoped stacks' and crystalline oxides' values were calculated beforehand in the DFT code, with the same PAW files. A threshold shift is the vacuum step of a blank, which is the same stack with a layer of HfO₂, less this stack's.", "check_against_measurements": "This method missed its check: for six elements, differences between mean shifts were 0.32 V off, where 0.25 was allowed and predicting no change gives 0.44. That supports a large change's direction, and not its size. The other quantities are unchecked. No measured shift was compared for Ge. No measured shift was compared for In.", "limits": "There is no silicon channel, gate metal or fixed charge, and the layer was put at the interface by hand. The potentials have no explicit long-range electrostatics. PET-MAD's energies favour large dipoles more than r²SCAN's do, so it probably exaggerates differences between layers. The slab's free faces can set its gap. The melt's height is fixed by an assumed volume for each oxide, which the added thickness mostly repeats.", "note": "This is one small glass. Its step scatters from glass to glass by 0.6 to 1.2 V, depending on the layer, so only the mean of many is a prediction. A state's shares are as the DFT code divides it among the atoms, and another division would give other shares.", "zero_of_the_shifts": "The blank only adds HfO₂ to HfO₂, which should shift nothing, yet its vacuum step lies 0.26 ± 0.05 V from that of the stack with no layer, for an unknown cause. So the zero of these shifts is unsure by about that much, and those from the blank were mostly more negative than the measured ones. This layer's mean shift is negative from the blank and positive from the stack with no layer, so the calculation doesn't show which way it moves a threshold.", "threshold_shift_of_all_cells_V": {"mean": -0.143, "standard_error": 0.076, "cells": 127, "mean_from_the_stack_with_no_layer": 0.118}, "r2SCAN": {"vacuum_step_hafnia_less_silica_eV": -3.036, "slab_gap_eV": 2.669, "highest_filled_state_shares": {"O": 0.95, "Si": 0.04, "Hf": 0.0, "Ge": 0.0, "In": 0.01}, "lowest_empty_state_shares": {"O": 0.55, "Si": 0.01, "Hf": 0.08, "Ge": 0.03, "In": 0.32}, "threshold_shift_V": 1.671, "largest_force_left_eV_per_angstrom": 0.092, "dopants": {"Ge": {"effective_coordination_number": 3.95, "oxygen_bond_angstrom": 1.765, "share_of_its_oxygens_on_Si": 0.12, "share_of_its_oxygens_on_Hf": 0.62}, "In": {"effective_coordination_number": 4.37, "oxygen_bond_angstrom": 2.1, "share_of_its_oxygens_on_Si": 0.3, "share_of_its_oxygens_on_Hf": 0.6}}, "Si_O_Si_bridges": 43, "oxygens_on_one_Si": 10, "O_O_bonds": 0}, "structure_from_the_learned_potentials": {"cell_angstrom": [10.5, 10.5, 29.0], "elements": "O O O O O Si Si O Si Si Si Si O O O O O O Si O O O Si O Si Si O Si Si O O O O O O Si O O O O Si O O O O Si Si Si O O O Si Si Si O O O O O O O Si O O O Si O O Si Si O O Hf O O O Hf Hf O O O O Hf O O Hf O O Hf O Hf O O O Hf O O O O O Hf Hf O O O O O O O Hf O O O O O O O Hf Hf Hf Hf O O O O O Hf O O Hf Hf O O Hf Hf O O Hf Hf O Hf Hf O O Ge O O O O O O In O O In In O O Ge In O O O In In", "tags": "000111011101001011000011101100111010001100010100101011000010011110001111122112112121112111222211122221122222211211121122211122222212112112111221111111111111111111111", "positions_angstrom": [[0.65, 7.372, 8.579], [7.923, 1.244, 8.808], [8.606, 9.774, 5.794], [3.842, 3.961, 13.285], [2.977, 10.001, 10.703], [8.555, 6.984, 11.445], [7.054, 9.508, 6.237], [6.976, 7.267, 11.123], [8.384, 2.756, 9.088], [6.148, 7.033, 9.758], [3.577, 5.791, 7.169], [2.105, 9.484, 15.532], [9.646, 9.429, 8.102], [1.666, 3.479, 5.242], [9.181, 7.521, 10.066], [0.365, 2.667, 7.341], [4.037, 3.795, 10.689], [3.541, 8.111, 12.426], [6.63, 6.561, 6.972], [2.725, 1.775, 6.864], [2.504, 6.864, 6.57], [7.392, 6.573, 8.417], [4.801, 3.416, 12.075], [4.794, 1.819, 12.14], [7.818, 3.94, 11.652], [6.426, 0.661, 8.545], [5.749, 0.662, 9.987], [10.483, 2.653, 11.235], [10.016, 9.482, 6.534], [9.395, 3.806, 5.47], [0.826, 1.234, 11.303], [8.582, 5.354, 11.677], [1.952, 8.869, 17.112], [0.58, 0.2, 6.351], [8.214, 6.55, 14.794], [1.262, 1.297, 7.354], [8.175, 3.65, 7.783], [7.003, 2.709, 5.543], [7.404, 3.438, 10.183], [4.943, 8.219, 9.943], [0.353, 3.848, 6.194], [1.536, 0.612, 8.782], [5.041, 6.431, 7.261], [0.948, 3.846, 11.512], [3.737, 4.37, 6.424], [4.176, 8.99, 11.203], [5.783, 1.675, 5.853], [3.136, 2.977, 5.859], [9.849, 2.728, 9.744], [4.432, 2.27, 5.126], [1.003, 8.899, 14.553], [7.929, 3.869, 6.196], [3.673, 5.281, 10.055], [1.494, 0.085, 10.325], [6.676, 9.743, 7.81], [6.801, 7.912, 6.068], [5.627, 1.62, 7.487], [6.175, 0.134, 5.411], [8.216, 3.543, 14.971], [0.434, 5.36, 6.811], [0.163, 8.031, 6.117], [10.209, 8.448, 9.296], [0.474, 9.341, 10.39], [5.237, 5.717, 9.82], [5.318, 9.784, 12.043], [0.928, 6.899, 7.023], [2.892, 5.455, 8.601], [7.207, 5.324, 6.086], [5.876, 0.727, 11.624], [3.853, 7.687, 13.939], [2.787, 6.049, 11.125], [9.357, 7.677, 12.608], [10.421, 7.862, 17.619], [1.514, 0.134, 21.862], [10.258, 8.239, 23.872], [7.975, 4.398, 18.188], [6.646, 7.688, 18.412], [3.261, 1.551, 22.345], [9.052, 2.9, 12.221], [10.264, 1.437, 20.292], [6.762, 0.181, 23.816], [3.304, 6.55, 20.227], [10.259, 6.799, 22.348], [6.514, 7.971, 16.444], [6.748, 1.098, 20.229], [8.659, 5.459, 19.636], [5.01, 7.914, 22.058], [5.119, 8.723, 19.197], [1.404, 0.202, 19.755], [6.963, 1.498, 15.811], [5.01, 9.387, 23.447], [8.521, 5.386, 21.862], [3.26, 0.182, 23.818], [8.507, 7.912, 22.06], [3.519, 2.508, 18.166], [4.83, 6.481, 18.12], [10.408, 4.072, 19.367], [6.756, 8.24, 23.874], [5.01, 2.665, 22.055], [6.762, 5.43, 23.817], [5.011, 4.137, 23.445], [1.493, 5.364, 19.801], [0.044, 3.256, 16.714], [10.263, 5.43, 23.822], [3.261, 5.432, 23.82], [3.261, 8.242, 23.872], [8.522, 0.134, 21.862], [1.513, 5.384, 21.863], [10.263, 0.18, 23.82], [8.241, 1.61, 14.019], [10.315, 9.548, 19.236], [8.511, 2.663, 22.06], [3.331, 1.367, 20.176], [5.414, 7.206, 14.036], [2.816, 9.328, 19.735], [1.51, 7.912, 22.061], [10.183, 1.525, 14.377], [3.254, 7.882, 18.497], [3.259, 6.802, 22.347], [6.758, 6.801, 22.348], [1.511, 9.387, 23.447], [10.331, 6.498, 20.281], [5.264, 3.618, 18.351], [2.953, 6.347, 14.321], [5.015, 0.138, 21.861], [10.262, 2.99, 23.869], [8.511, 9.386, 23.447], [6.759, 2.991, 23.871], [1.513, 2.662, 22.058], [1.513, 4.136, 23.447], [8.604, 0.283, 19.66], [3.263, 2.99, 23.871], [8.62, 7.118, 18.474], [4.85, 5.157, 19.614], [6.76, 1.553, 22.346], [3.044, 3.257, 16.35], [9.386, 9.084, 16.519], [8.514, 4.136, 23.446], [4.997, 0.15, 19.713], [6.705, 6.267, 20.072], [1.165, 2.338, 15.312], [10.262, 1.549, 22.345], [5.012, 5.387, 21.861], [1.43, 1.735, 18.33], [10.326, 2.611, 18.341], [3.038, 4.078, 19.476], [3.564, 8.847, 15.051], [10.451, 6.5, 16.275], [7.385, 9.643, 18.478], [4.65, 0.918, 17.949], [2.15, 0.604, 15.615], [9.69, 4.934, 15.268], [7.263, 1.106, 12.305], [5.857, 5.105, 15.815], [7.532, 10.088, 16.385], [2.008, 5.06, 12.701], [1.048, 4.17, 14.378], [1.65, 6.658, 18.326], [6.56, 6.65, 15.212], [3.902, 4.721, 15.213], [8.11, 10.094, 14.407], [6.353, 3.956, 12.403], [8.876, 1.624, 18.182], [9.506, 8.503, 14.423], [6.981, 3.354, 16.751]]}, "structure_after_r2SCAN": {"cell_angstrom": [10.5, 10.5, 29.0], "elements": "O O O O O Si Si O Si Si Si Si O O O O O O Si O O O Si O Si Si O Si Si O O O O O O Si O O O O Si O O O O Si Si Si O O O Si Si Si O O O O O O O Si O O O Si O O Si Si O O Hf O O O Hf Hf O O O O Hf O O Hf O O Hf O Hf O O O Hf O O O O O Hf Hf O O O O O O O Hf O O O O O O O Hf Hf Hf Hf O O O O O Hf O O Hf Hf O O Hf Hf O O Hf Hf O Hf Hf O O Ge O O O O O O In O O In In O O Ge In O O O In In", "tags": "000111011101001011000011101100111010001100010100101011000010011110001111122112112121112111222211122221122222211211121122211122222212112112111221111111111111111111111", "positions_angstrom": [[0.65, 7.372, 8.579], [7.923, 1.244, 8.808], [8.606, 9.774, 5.794], [3.842, 3.899, 13.247], [2.992, 9.981, 10.673], [8.587, 6.931, 11.402], [7.054, 9.508, 6.237], [7.002, 7.216, 11.126], [8.382, 2.751, 9.073], [6.18, 7.0, 9.746], [3.577, 5.791, 7.169], [2.176, 9.384, 15.513], [9.646, 9.429, 8.102], [1.666, 3.479, 5.242], [9.171, 7.52, 10.032], [0.365, 2.667, 7.341], [4.07, 3.749, 10.66], [3.505, 8.119, 12.419], [6.63, 6.561, 6.972], [2.725, 1.775, 6.864], [2.504, 6.864, 6.57], [7.392, 6.573, 8.417], [4.824, 3.369, 12.049], [4.812, 1.772, 12.151], [7.829, 3.899, 11.633], [6.426, 0.661, 8.545], [5.723, 0.638, 9.972], [10.501, 2.642, 11.191], [10.016, 9.482, 6.534], [9.395, 3.806, 5.47], [0.864, 1.238, 11.294], [8.605, 5.304, 11.642], [1.978, 8.77, 17.091], [0.58, 0.2, 6.351], [8.232, 6.4, 14.626], [1.262, 1.297, 7.354], [8.175, 3.65, 7.783], [7.003, 2.709, 5.543], [7.395, 3.413, 10.173], [4.964, 8.175, 9.942], [0.353, 3.848, 6.194], [1.536, 0.612, 8.782], [5.041, 6.431, 7.261], [0.938, 3.866, 11.443], [3.737, 4.37, 6.424], [4.175, 8.955, 11.179], [5.783, 1.675, 5.853], [3.136, 2.977, 5.859], [9.85, 2.708, 9.72], [4.432, 2.27, 5.126], [1.087, 8.782, 14.534], [7.929, 3.869, 6.196], [3.721, 5.244, 10.024], [1.509, 0.074, 10.311], [6.676, 9.743, 7.81], [6.801, 7.912, 6.068], [5.627, 1.62, 7.487], [6.175, 0.134, 5.411], [8.234, 3.399, 14.876], [0.434, 5.36, 6.811], [0.163, 8.031, 6.117], [10.212, 8.452, 9.286], [0.476, 9.34, 10.388], [5.282, 5.673, 9.799], [5.321, 9.736, 12.032], [0.928, 6.899, 7.023], [2.892, 5.455, 8.601], [7.207, 5.324, 6.086], [5.87, 0.676, 11.597], [3.868, 7.622, 13.892], [2.891, 6.036, 11.122], [9.464, 7.576, 12.547], [10.424, 7.68, 17.515], [1.515, -0.142, 21.741], [10.259, 7.963, 23.751], [7.978, 4.154, 18.088], [6.663, 7.471, 18.25], [3.262, 1.274, 22.224], [9.072, 2.858, 12.19], [10.28, 1.17, 20.194], [6.763, -0.095, 23.696], [3.307, 6.32, 20.109], [10.26, 6.523, 22.228], [6.545, 7.8, 16.302], [6.747, 0.856, 20.115], [8.655, 5.232, 19.508], [5.01, 7.638, 21.937], [5.149, 8.507, 19.053], [1.414, -0.028, 19.618], [6.999, 1.343, 15.7], [5.011, 9.111, 23.326], [8.522, 5.109, 21.742], [3.261, -0.095, 23.697], [8.508, 7.635, 21.94], [3.515, 2.299, 18.012], [4.812, 6.274, 17.974], [10.42, 3.846, 19.227], [6.757, 7.964, 23.754], [5.011, 2.389, 21.934], [6.763, 5.154, 23.696], [5.012, 3.86, 23.325], [1.497, 5.147, 19.666], [0.074, 3.075, 16.56], [10.264, 5.154, 23.701], [3.262, 5.156, 23.699], [3.262, 7.965, 23.752], [8.522, -0.142, 21.742], [1.514, 5.108, 21.742], [10.264, -0.097, 23.699], [8.297, 1.497, 13.909], [10.326, 9.305, 19.143], [8.512, 2.386, 21.939], [3.328, 1.156, 20.063], [5.42, 7.091, 13.901], [2.885, 9.132, 19.683], [1.511, 7.636, 21.941], [10.258, 1.401, 14.214], [3.271, 7.694, 18.411], [3.26, 6.525, 22.226], [6.759, 6.525, 22.228], [1.512, 9.11, 23.327], [10.333, 6.255, 20.169], [5.265, 3.416, 18.204], [2.962, 6.294, 14.294], [5.016, -0.138, 21.741], [10.263, 2.713, 23.748], [8.512, 9.109, 23.326], [6.76, 2.715, 23.75], [1.514, 2.386, 21.937], [1.514, 3.859, 23.326], [8.614, 0.058, 19.531], [3.264, 2.714, 23.751], [8.632, 6.885, 18.346], [4.85, 4.944, 19.464], [6.761, 1.276, 22.226], [3.058, 3.13, 16.247], [9.42, 8.94, 16.426], [8.515, 3.86, 23.326], [4.973, -0.076, 19.59], [6.699, 6.03, 19.937], [1.216, 2.221, 15.148], [10.263, 1.273, 22.225], [5.013, 5.11, 21.74], [1.435, 1.535, 18.231], [10.342, 2.414, 18.162], [3.038, 3.872, 19.315], [3.645, 8.741, 15.071], [10.445, 6.331, 16.164], [7.422, 9.407, 18.354], [4.645, 0.696, 17.832], [2.212, 0.504, 15.587], [9.703, 4.807, 15.073], [7.283, 1.039, 12.234], [5.883, 4.982, 15.691], [7.55, 9.929, 16.261], [2.036, 5.036, 12.631], [1.086, 4.081, 14.282], [1.645, 6.486, 18.225], [6.583, 6.506, 15.04], [3.893, 4.654, 15.165], [8.189, 9.986, 14.298], [6.372, 3.907, 12.402], [8.925, 1.382, 18.058], [9.594, 8.421, 14.333], [6.957, 3.209, 16.6]]}, "run_times": ["melt and quench of 2 cells with the learned potential PET-MAD, 64 runs (165 atoms): 2,403 to 6,592 s each on 4 vCPUs (AMD EPYC, Intel Xeon).", "r²SCAN relaxation, 128 runs (165 atoms): 144 to 1,420 s each on 16 vCPUs (AMD EPYC, Intel Xeon).", "HSE06 single point, 4 runs (165 atoms): 436 to 690 s each on 16 vCPUs (AMD EPYC, Intel Xeon)."]}